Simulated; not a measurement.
{"molecule": "Hf(OMe)4(OMe2)", "what": "How (dimethyl ether)tetramethoxohafnium ionises, takes up an electron and breaks into ions, in the gas", "formula": "C6H18HfO5", "ligands": {"OMe": "methoxo", "OMe2": "dimethyl ether"}, "about": "Each species is calculated as one molecule in vacuum, in its lowest form found. Molecules are chosen to fill series, and some have never been made.", "series": ["The ions of M(OMe)4(OMe2), in the gas", "The ions of Hf(OMe2)X4, in the gas", "The ions of Hf(OMe)4L (L neutral), in the gas", "Ions by the loss of OMe from M(OMe)4(OMe2), in the gas", "Ions by the loss of X from Hf(OMe2)X4, in the gas", "Ions by the loss of OMe from Hf(OMe)4L (L neutral), in the gas", "Ions by the loss of OMe2 from M(OMe)4(OMe2), in the gas", "Ions by the loss of OMe2 from Hf(OMe2)X4, in the gas", "Ions by the loss of L from Hf(OMe)4L (L neutral), in the gas"], "method": {"program": "PySCF 2.15.1, with density fitting. Our own code converges most of its orbitals, by direct minimisation, moves the atoms, and does some of its sums in a faster order.", "structures": "Relaxed in ωB97X-D3(BJ) and def2-TZVP (def2-SVP on C and H past 12 atoms), with core potentials beyond Kr, and with diffuse s and p functions for an anion. Differences of its forces gave the harmonic vibrations. Hirshfeld's charges and spins rest on spherical, spin-restricted Hartree–Fock atoms in their ground configurations, with fractional fillings.", "search": "A neutral's shapes, conformers and spins were searched with the learned potential OrbMol-v2, and then with DFT. Each ion was relaxed in its likely spins, first in def2-SVP, from the neutral's structure, from forms that the potential proposed and, with up to 8 atoms, from stretched and bent ones. It's the lowest form that any start reached, even if its bonds changed. Other isomers weren't searched for, and may lie lower. For Hf(OMe)4(OMe2)⁺ and Hf(OMe)3(OMe2)⁻, a low form with other bonds that the search had passed over was then tried in ωB97M-V. Whatever its spin, such a further form is given only if, with the shared terms, it's over 0.05 eV below the first in ωB97M-V, and below it in another functional too.", "energies": "Differences of single points on those structures, with all electrons and scalar relativity (X2C), in x2c-TZVPPall with diffuse s, p and d functions (on H, x2c-TZVPall with a diffuse s). Each electronic state is the lowest found in ωB97X-D3(BJ), and the other methods start from it. Open shells are unrestricted, and so is a singlet where that was found to lower it. The main method is ωB97M-V, whose VV10 term is added after convergence, and B2GP-PLYP is a double hybrid. Each species has the spin that is lowest in ωB97M-V, unless all three other functionals put another lower. PBE0, and r²SCAN more so, tend to spread a hole or an extra electron too widely, which makes such ions too stable. An anion counts only if it holds its electron, in ωB97M-V and at its own structure, since the energy of one that doesn't depends on the basis.", "shared_terms": "Every method's value includes the same spin–orbit shift, from two-component X2C with Boettger's screening, in a split-valence basis, with 30% exact and 70% non-collinear Slater exchange, whose spin part is scaled where a transition metal's spin would otherwise change. In tests that scaling itself lowered a state by up to 0.14 eV (2% of an ionisation energy), and which states had it isn't recorded. The shift can also miss much of a degenerate level's lowering, which matters most in small radicals of heavy metals. Adiabatic values and thresholds are for 0 K, with the same unscaled zero-point energies. Vertical ones have none. An affinity is positive where the anion lies below the neutral.", "neutrals_whose_search_was_refined_in_PBE0-D3(BJ)_in_dft": ["Hf(OMe)4(OMe2)", "OCH3", "Hf(OMe)4", "Me2O"]}, "checks_against_measurements": ["On 24 measured vertical ionisation energies of transition metals' compounds (d⁰ and d¹⁰ halides and oxides, metallocenes and two carbonyls), ωB97M-V is off by a mean of 0.22 eV (2.3%), which passes the limit of 5% that was set beforehand, as do its trends. It had no case like this one, so this counts as unchecked.", "On 23 measured adiabatic ionisation energies of transition metals' compounds (small oxides, carbonyls, Cp compounds and three monofluorides), ωB97M-V is off by a mean of 0.22 eV (2.9%), which passes the limit of 5% that was set beforehand, as do its trends. It had no case like this one, so this counts as unchecked.", "On 16 measured thresholds of dissociative ionisation (of halomethanes, three hydrides and three carbonyls), ωB97M-V is off by a mean of 0.25 eV (2.1%), which passes the limit of 3% that was set beforehand, as do its trends. It had no case like this one, so this counts as unchecked.", "Vertical affinities and the other thresholds have no check of their own."], "check_of_the_search": "120 of these molecules, of up to 25 atoms, were drawn at random and calculated again from other starts, with twice the search. Of 63 main-group ones, 59 kept their ionisation energies and adiabatic affinity within 0.05 eV (about 0.5% of an ionisation energy), and in 1 a value changed by over 0.2 eV or only one search found the ion. Of 57 with a transition metal, 54 kept their ionisation energies and adiabatic affinity within 0.05 eV (about 0.5% of an ionisation energy), and in none a value changed by over 0.2 eV or only one search found the ion.", "check_in_a_second_code": "Psi4 1.11 repeated ωB97M-V's single points for 56 small molecules drawn at random, from its own first guess and with no search for the electronic state. Of 99 adiabatic ionisation energies and affinities, 88 agree within 0.02 eV (about 0.2% of an ionisation energy, or 1% of an affinity), and 9 differ by over 0.1 eV. In 8 of those Psi4's total energies are the higher, as they would be if it stopped in a higher state. The median difference is 0.3 meV. ", "ionisation": {"vertical_ionisation_energy": {"eV": {"ωB97M-V": 9.29, "PBE0-D3(BJ)": 8.65, "r²SCAN-D4": 8.18, "B2GP-PLYP-D3(BJ)": 9.12}, "agreement": "They agree on its sign, and span 1.11 eV (12% of ωB97M-V's).", "of_which_eV": {"spin–orbit": 0.0}}, "adiabatic_ionisation_energy": {"the_ion_is": "rearranged", "eV": {"ωB97M-V": 8.03, "PBE0-D3(BJ)": 7.9, "r²SCAN-D4": 7.88, "B2GP-PLYP-D3(BJ)": 7.97}, "agreement": "They agree on its sign, and span 0.15 eV (2% of ωB97M-V's).", "of_which_eV": {"zero-point": -0.01, "spin–orbit": -0.01}}, "the_ion's_relaxation_from_the_neutral's_structure_in_ωB97M-V_eV": -1.25, "the_orbital_that_is_emptied_in_ωB97M-V": {"percent_on": {"O 2p": 79, "H 1s": 14, "C 2p": 5}, "rms_radius_Å": 2.3, "without_that_electron_it_is_a": "doublet"}, "notes": ["Hf(OMe)4(OMe2)⁺ has 1 stretched or broken C–H bond (2.38 Å) and 1 new O–H contact at a bonding distance (0.97 Å).", "A spectrum is unlikely to show the adiabatic value, since that form is so unlike the neutral, and a barrier may lie between them.", "In the search's def2-SVP, the lowest form with the neutral's bonds is a doublet 0.2 eV higher, which may not be a minimum."]}, "attachment": {"notes": ["At the neutral's structure, Hf(OMe)4(OMe2)⁻ isn't bound in these calculations, so no vertical affinity is given.", "No form of Hf(OMe)4(OMe2)⁻ was found that holds its electron and lies less than 1 eV above Hf(OMe)4(OMe2), in ωB97X-D3(BJ) and without zero-point energy."]}, "breaking": {"a_threshold_is": "The least energy that an electron has to bring, for two parts at rest in their lowest forms. An ion can appear later than that, since no barrier or rate of breaking is calculated, and attachment happens only at the molecule's resonances, which aren't calculated either. A negative threshold means that the step gives out energy. To break a bond into neutrals or an ion pair, an electron usually has to excite the molecule first, which can take several eV more than the energy given. Only the breaks that are listed were calculated, and another, such as one within a ligand or the loss of H2 or HX, may need less.", "breaks": [{"parts": [{"species": "Hf(OMe)3(OMe2)", "name": "(dimethyl ether)trimethoxohafnium", "spins": {"Hf(OMe)3(OMe2)": "doublet", "Hf(OMe)3(OMe2)⁺": "singlet", "Hf(OMe)3(OMe2)⁻": "singlet"}, "in_ωB97M-V_eV": {"adiabatic ionisation energy": 4.02, "adiabatic electron affinity, to Hf(OMe)3(OMe2)⁻ (as loosely held pieces)": 0.14}, "notes": ["Hf(OMe)3(OMe2)⁻ has 1 stretched or broken Hf–O bond (4.86 Å). Without the long bond, its pieces are C3H9HfO3 (Hirshfeld charge -0.93) and C2H6O (Hirshfeld charge -0.07).", "In the search's def2-SVP, the lowest form with the neutral's bonds is a singlet 0.1 eV higher, which may not be a minimum.", "In ωB97M-V the form found of Hf(OMe)3(OMe2)⁻ lies 0.25 eV above Hf(OMe)4⁻ and CH3, which were calculated separately, so it's at best metastable, and a loose complex of those would be lower."]}, {"species": "OCH3", "name": "methoxy radical", "spins": {"OCH3": "doublet", "OCH3⁺": "singlet", "OCH3⁻": "singlet"}, "in_ωB97M-V_eV": {"adiabatic ionisation energy, to OCH3⁺ (rearranged)": 7.17, "adiabatic electron affinity": 1.46}, "notes": ["OCH3⁺ has 1 stretched or broken C–H bond (1.89 Å) and 1 new O–H contact at a bonding distance (0.98 Å).", "In the search's def2-SVP, the lowest form with the neutral's bonds is a triplet 3.5 eV higher, which may not be a minimum."]}], "thresholds": [{"bond dissociation energy at 0 K": "Hf(OMe)4(OMe2) → Hf(OMe)3(OMe2) + OCH3", "eV": {"ωB97M-V": 5.15, "PBE0-D3(BJ)": 4.89, "r²SCAN-D4": 4.9, "B2GP-PLYP-D3(BJ)": 5.22}, "agreement": "They agree on its sign, and span 0.33 eV (6% of ωB97M-V's).", "of_which_eV": {"zero-point": -0.15, "spin–orbit": 0.03}}, {"dissociative ionisation": "e⁻ + Hf(OMe)4(OMe2) → Hf(OMe)3(OMe2)⁺ + OCH3 + 2 e⁻", "eV": {"ωB97M-V": 9.17, "PBE0-D3(BJ)": 8.97, "r²SCAN-D4": 9.01, "B2GP-PLYP-D3(BJ)": 9.16}, "agreement": "They agree on its sign, and span 0.20 eV (2% of ωB97M-V's).", "of_which_eV": {"zero-point": -0.1, "spin–orbit": -0.01}, "dissociation_energy_of_Hf(OMe)4(OMe2)⁺_into_these_in_ωB97M-V_eV": 1.14}, {"dissociative ionisation": "e⁻ + Hf(OMe)4(OMe2) → Hf(OMe)3(OMe2) + OCH3⁺ (rearranged) + 2 e⁻", "eV": {"ωB97M-V": 12.32, "PBE0-D3(BJ)": 12.25, "r²SCAN-D4": 12.34, "B2GP-PLYP-D3(BJ)": 12.39}, "agreement": "They agree on its sign, and span 0.14 eV (1% of ωB97M-V's).", "of_which_eV": {"zero-point": -0.04, "spin–orbit": 0.03}, "dissociation_energy_of_Hf(OMe)4(OMe2)⁺_into_these_in_ωB97M-V_eV": 4.3}, {"dissociative attachment": "e⁻ + Hf(OMe)4(OMe2) → Hf(OMe)3(OMe2)⁻ (as loosely held pieces) + OCH3", "eV": {"ωB97M-V": 5.01, "PBE0-D3(BJ)": 4.76, "r²SCAN-D4": 4.87, "B2GP-PLYP-D3(BJ)": 5.11}, "agreement": "They agree on its sign, and span 0.35 eV (7% of ωB97M-V's).", "of_which_eV": {"zero-point": -0.23, "spin–orbit": 0.05}}, {"dissociative attachment": "e⁻ + Hf(OMe)4(OMe2) → Hf(OMe)3(OMe2) + OCH3⁻", "eV": {"ωB97M-V": 3.69, "PBE0-D3(BJ)": 3.51, "r²SCAN-D4": 3.51, "B2GP-PLYP-D3(BJ)": 3.72}, "agreement": "They agree on its sign, and span 0.21 eV (6% of ωB97M-V's).", "of_which_eV": {"zero-point": -0.18, "spin–orbit": 0.03}}, {"ion pair": "e⁻ + Hf(OMe)4(OMe2) → Hf(OMe)3(OMe2)⁺ + OCH3⁻ + e⁻", "eV": {"ωB97M-V": 7.71, "PBE0-D3(BJ)": 7.59, "r²SCAN-D4": 7.63, "B2GP-PLYP-D3(BJ)": 7.66}, "agreement": "They agree on its sign, and span 0.12 eV (2% of ωB97M-V's).", "of_which_eV": {"zero-point": -0.13, "spin–orbit": -0.01}}]}, {"parts": [{"species": "Hf(OMe)4", "name": "tetramethoxohafnium", "spins": {"Hf(OMe)4": "singlet", "Hf(OMe)4⁺": "doublet", "Hf(OMe)4⁻": "doublet"}, "in_ωB97M-V_eV": {"adiabatic ionisation energy": 9.12, "adiabatic electron affinity": -0.78}}, {"species": "Me2O", "name": "dimethyl ether", "spins": {"Me2O": "singlet", "Me2O⁺": "doublet"}, "in_ωB97M-V_eV": {"adiabatic ionisation energy": 9.73}, "notes": ["No form of Me2O⁻ was found that holds its electron and lies less than 1 eV above Me2O, in ωB97X-D3(BJ) and without zero-point energy."]}], "thresholds": [{"bond dissociation energy at 0 K": "Hf(OMe)4(OMe2) → Hf(OMe)4 + Me2O", "eV": {"ωB97M-V": 0.5, "PBE0-D3(BJ)": 0.4, "r²SCAN-D4": 0.47, "B2GP-PLYP-D3(BJ)": 0.52}, "agreement": "They agree on its sign, and span 0.12 eV (24% of ωB97M-V's).", "of_which_eV": {"zero-point": -0.06, "spin–orbit": -0.02}}, {"dissociative ionisation": "e⁻ + Hf(OMe)4(OMe2) → Hf(OMe)4⁺ + Me2O + 2 e⁻", "eV": {"ωB97M-V": 9.63, "PBE0-D3(BJ)": 9.33, "r²SCAN-D4": 9.22, "B2GP-PLYP-D3(BJ)": 9.7}, "agreement": "They agree on its sign, and span 0.48 eV (5% of ωB97M-V's).", "of_which_eV": {"zero-point": -0.11, "spin–orbit": 0.0}, "dissociation_energy_of_Hf(OMe)4(OMe2)⁺_into_these_in_ωB97M-V_eV": 1.6}, {"dissociative ionisation": "e⁻ + Hf(OMe)4(OMe2) → Hf(OMe)4 + Me2O⁺ + 2 e⁻", "eV": {"ωB97M-V": 10.24, "PBE0-D3(BJ)": 9.98, "r²SCAN-D4": 9.94, "B2GP-PLYP-D3(BJ)": 10.34}, "agreement": "They agree on its sign, and span 0.40 eV (4% of ωB97M-V's).", "of_which_eV": {"zero-point": -0.16, "spin–orbit": -0.02}, "dissociation_energy_of_Hf(OMe)4(OMe2)⁺_into_these_in_ωB97M-V_eV": 2.21}, {"dissociative attachment": "e⁻ + Hf(OMe)4(OMe2) → Hf(OMe)4⁻ + Me2O", "eV": {"ωB97M-V": 1.28, "PBE0-D3(BJ)": 1.1, "r²SCAN-D4": 1.08, "B2GP-PLYP-D3(BJ)": 1.34}, "agreement": "They agree on its sign, and span 0.26 eV (20% of ωB97M-V's).", "of_which_eV": {"zero-point": -0.13, "spin–orbit": 0.05}}, {"ion pair": "e⁻ + Hf(OMe)4(OMe2) → Hf(OMe)4⁻ + Me2O⁺ + e⁻", "eV": {"ωB97M-V": 11.01, "PBE0-D3(BJ)": 10.69, "r²SCAN-D4": 10.54, "B2GP-PLYP-D3(BJ)": 11.17}, "agreement": "They agree on its sign, and span 0.63 eV (6% of ωB97M-V's).", "of_which_eV": {"zero-point": -0.23, "spin–orbit": 0.05}}]}], "notes": ["In ωB97M-V the lowest dissociative ionisation here is e⁻ + Hf(OMe)4(OMe2) → Hf(OMe)3(OMe2)⁺ + OCH3 + 2 e⁻, at 9.17 eV. It's the lowest in the other methods too.", "In ωB97M-V the lowest dissociative attachment here is e⁻ + Hf(OMe)4(OMe2) → Hf(OMe)4⁻ + Me2O, at 1.28 eV. It's the lowest in the other methods too."]}, "structures": [{"species": "Hf(OMe)4(OMe2)", "spin": "singlet", "in_ωB97X-D3(BJ)": {"parts": [{"part": "Hf", "count": 1, "Hirshfeld_charge_e": 0.78}, {"part": "OMe", "count": 1, "distances_Å": {"Hf–O": 1.931}, "Hirshfeld_charge_e": -0.22}, {"part": "OMe", "count": 3, "distances_Å": {"Hf–O": 1.984}, "Hirshfeld_charge_e": -0.27}, {"part": "OMe2", "count": 1, "distances_Å": {"Hf–O": 2.356}, "Hirshfeld_charge_e": 0.21}], "angles_degrees": {"O–Hf–O": [79, 82, 99, 116, 120, 178]}, "zero_point_energy_eV": 6.762, "atoms_Å": "Hf 0.000 0.000 0.000; C 2.216 2.189 -1.154; O 1.287 1.270 -0.677; H 3.247 1.879 -0.900; H 2.046 3.189 -0.715; H 2.151 2.284 -2.253; C -0.964 2.534 1.631; O -1.000 1.194 1.230; H -0.803 2.614 2.722; H -1.919 3.040 1.395; H -0.152 3.094 1.129; C -0.834 -0.251 -3.076; O -0.897 -0.465 -1.697; H -1.803 0.121 -3.461; H -0.600 -1.191 -3.611; H -0.058 0.492 -3.340; C 2.608 -1.545 1.011; O 1.247 -1.283 0.837; H 2.859 -1.630 2.085; H 2.892 -2.497 0.524; H 3.238 -0.743 0.580; C -1.461 -1.818 2.256; O -1.595 -1.500 0.870; C -2.951 -1.252 0.497; H -2.066 -2.709 2.490; H -0.398 -2.023 2.431; H -1.790 -0.963 2.871; H -3.338 -0.376 1.044; H -2.951 -1.054 -0.582; H -3.564 -2.141 0.721"}}, {"species": "Hf(OMe)4(OMe2)⁺", "spin": "doublet", "⟨S²⟩_in_ωB97M-V": 0.75, "starts_relaxed": {"by the learned potential": 39, "by DFT": 4}, "in_ωB97X-D3(BJ)": {"parts": [{"part": "Hf", "count": 1, "Hirshfeld_charge_e": 0.85, "Hirshfeld_spin": 0.01}, {"part": "OMe", "count": 3, "distances_Å": {"Hf–O": 1.911}, "Hirshfeld_charge_e": -0.15, "Hirshfeld_spin": 0.0}, {"part": "OMe", "count": 1, "distances_Å": {"Hf–O": 2.245}, "Hirshfeld_charge_e": 0.1, "Hirshfeld_spin": 0.01}, {"part": "OMe2", "count": 1, "distances_Å": {"Hf–O": 2.379}, "Hirshfeld_charge_e": 0.5, "Hirshfeld_spin": 0.98}], "angles_degrees": {"O–Hf–O": [72, 84, 87, 88, 104, 106, 113, 115, 124, 159]}, "zero_point_energy_eV": 6.757, "atoms_Å": "Hf 0.000 0.000 0.000; C 0.141 0.756 -3.190; O 0.169 0.206 -1.892; H 0.533 1.785 -3.180; H 0.762 0.150 -3.870; H -0.891 0.770 -3.575; C 2.409 -0.068 2.331; O 1.626 -0.783 1.336; H 2.022 -0.292 3.335; H 3.463 -0.365 2.241; H 2.292 0.997 2.109; C 0.423 3.089 1.071; O 0.366 1.733 0.699; H 0.606 3.720 0.187; H 1.240 3.253 1.794; H -0.525 3.396 1.540; C -3.118 -0.473 0.912; O -1.741 -0.466 0.611; H -3.376 0.393 1.542; H -3.711 -0.432 -0.015; H -3.376 -1.396 1.456; C 0.961 -2.842 -1.646; O 0.307 -2.314 -0.464; C 0.071 -3.214 0.546; H 1.943 -3.251 -1.367; H 1.068 -2.001 -2.339; H 0.323 -3.622 -2.083; H -0.689 -2.881 1.258; H 1.698 -1.743 1.463; H 0.228 -4.271 0.313"}}], "run_times": ["ωB97X-D3(BJ) relaxations of a neutral species, with its vibrations, and its single points in four functionals and with spin–orbit coupling, and its ions at that structure, its Hartree–Fock orbitals and its dipole in small fields, in PySCF, 3 runs (21 to 30 atoms): 1,127 to 2,710 s each on 16 vCPUs (AMD EPYC).", "search over the ions' shapes, conformers and spins, with the learned potential OrbMol-v2, 5 runs (5 to 30 atoms): 34 to 327 s each on 4 vCPUs (AMD EPYC).", "ωB97X-D3(BJ) relaxations of a cation, with its vibrations, and its single points in four functionals and with spin–orbit coupling, in PySCF, 3 runs (21 to 30 atoms): 865 to 4,343 s each on 16 vCPUs (AMD EPYC, Intel Xeon).", "ωB97X-D3(BJ) relaxations of an anion, in PySCF (30 atoms): 1,860 s on 16 vCPUs (Intel Xeon).", "ωB97X-D3(BJ) relaxations of a cation, with a single point in ωB97M-V, in PySCF (30 atoms): 292 s on 16 vCPUs (AMD EPYC).", "search over shapes, conformers and spins, with the learned potential OrbMol-v2 (25 atoms): 106 s on 4 vCPUs (AMD EPYC).", "ωB97X-D3(BJ) relaxations of an anion, with its vibrations, and its single points in four functionals and with spin–orbit coupling, in PySCF, 2 runs (21 to 25 atoms): 2,236 to 2,526 s each on 16 vCPUs (AMD EPYC, Intel Xeon).", "ωB97X-D3(BJ) relaxations of an anion, with a single point in ωB97M-V, in PySCF (25 atoms): 183 s on 8 vCPUs (AMD EPYC).", "ωB97X-D3(BJ) relaxations of a neutral species, with its vibrations, and its single points in four functionals and with spin–orbit coupling, and its ions at that structure, its Hartree–Fock orbitals and its dipole in small fields, in PySCF, 2 runs (5 to 9 atoms): 64 to 190 s each on 4 vCPUs (AMD EPYC).", "ωB97X-D3(BJ) relaxations of a cation, with its vibrations, and its single points in four functionals and with spin–orbit coupling, in PySCF, 2 runs (5 to 9 atoms): 71 to 198 s each on 4 vCPUs (AMD EPYC).", "ωB97X-D3(BJ) relaxations of an anion, with its vibrations, and its single points in four functionals and with spin–orbit coupling, in PySCF (5 atoms): 70 s on 4 vCPUs (AMD EPYC).", "ωB97X-D3(BJ) relaxations of an anion, in PySCF (9 atoms): 27 s on 4 vCPUs (AMD EPYC)."]}